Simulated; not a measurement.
{"material": "amorphous SiO₂/largely crystalline HfO₂ with an oxide layer of Li", "family": "dipole layers between amorphous silica and largely crystalline hafnia", "design": {"dopant": "Li", "codopant": null, "share": 50}, "added_cations_1e14_per_cm2": {"Li": 7.26}, "method": "Learned potentials made this structure. NEP89 quenched the two films, and PET-MAD relaxed them, and then, with every mass set to 25 u, melted the middle of the stack at 5000 K, held it at 3200 K for 4.5 ps, cooled it to 1400 K in 9 ps and then to 100 K, and relaxed it. r²SCAN at 500 eV (PAW, Γ point, dipole correction) then relaxed it for up to 12 steps, towards 0.12 eV/Å. Atoms tagged 0 stayed where the potentials put them, and those tagged 2 moved as one body. The undoped stacks' and crystalline oxides' values were calculated beforehand in the DFT code, with the same PAW files. A threshold shift is the vacuum step of a blank, which is the same stack with a layer of HfO₂, less this stack's.", "check_against_measurements": "This method missed its check: for six elements, differences between mean shifts were 0.32 V off, where 0.25 was allowed and predicting no change gives 0.44. That supports a large change's direction, and not its size. The other quantities are unchecked. No measured shift was compared for Li.", "limits": "There is no silicon channel, gate metal or fixed charge, and the layer was put at the interface by hand. The potentials have no explicit long-range electrostatics. PET-MAD's energies favour large dipoles more than r²SCAN's do, so it probably exaggerates differences between layers. The slab's free faces can set its gap. The melt's height is fixed by an assumed volume for each oxide, which the added thickness mostly repeats.", "note": "This is one small glass. Its step scatters from glass to glass by 0.6 to 1.2 V, depending on the layer, so only the mean of many is a prediction. A state's shares are as the DFT code divides it among the atoms, and another division would give other shares.", "zero_of_the_shifts": "The blank only adds HfO₂ to HfO₂, which should shift nothing, yet its vacuum step lies 0.26 ± 0.05 V from that of the stack with no layer, for an unknown cause. So the zero of these shifts is unsure by about that much, and those from the blank were mostly more negative than the measured ones.", "threshold_shift_of_all_cells_V": {"mean": -0.852, "standard_error": 0.079, "cells": 126, "mean_from_the_stack_with_no_layer": -0.586}, "r2SCAN": {"vacuum_step_hafnia_less_silica_eV": -1.579, "slab_gap_eV": 4.313, "highest_filled_state_shares": {"Si": 0.06, "O": 0.92, "Hf": 0.0, "Li": 0.02}, "lowest_empty_state_shares": {"Si": 0.0, "O": 0.4, "Hf": 0.6, "Li": 0.0}, "threshold_shift_V": -0.443, "largest_force_left_eV_per_angstrom": 0.088, "dopants": {"Li": {"effective_coordination_number": 3.3, "oxygen_bond_angstrom": 1.968, "share_of_its_oxygens_on_Si": 0.7, "share_of_its_oxygens_on_Hf": 0.57}}, "Si_O_Si_bridges": 42, "oxygens_on_one_Si": 13, "O_O_bonds": 0}, "structure_from_the_learned_potentials": {"cell_angstrom": [10.5, 10.5, 28.0], "elements": "Si O Si O Si O Si Si O O O Si O Si O O O Si O O O O Si O Si O O O O Si O O O O O O Si Si Si Si Si O O O O O Si O O O O O O O O O Si O O O Si Si O O O Si O Si O O Si Si O O Hf Hf O O Hf O Hf O O O O Hf Hf O Hf O Hf O O Hf O O O O O Hf O Hf O O O O Hf O O O O Hf O O Hf O O Hf Hf O O Hf O Hf Hf O Hf O O O Hf O O O Hf O O O O O O Hf Hf O Li Li O Li O Li O Li Li O Li Li", "tags": "010100001111110111111101100110010010111010000111100000100001010011010010121221122121122112221112211121211111221211112211122212121221221222121222111111111111", "positions_angstrom": [[3.743, 9.258, 7.538], [2.442, 3.484, 9.598], [0.996, 9.025, 6.696], [3.512, 1.765, 11.272], [5.669, 6.847, 7.704], [3.729, 0.395, 7.752], [1.188, 6.043, 6.377], [9.689, 3.949, 6.146], [9.518, 8.564, 12.612], [1.002, 6.752, 16.854], [2.2, 8.169, 14.847], [8.754, 1.076, 9.643], [0.824, 8.462, 10.726], [1.442, 3.828, 10.812], [6.398, 7.084, 9.129], [7.113, 9.142, 13.386], [4.161, 3.676, 13.456], [5.998, 9.389, 14.537], [0.174, 4.613, 10.225], [9.131, 10.13, 10.36], [4.403, 6.214, 12.658], [9.458, 4.493, 12.841], [3.985, 4.706, 6.498], [0.455, 0.171, 12.173], [5.624, 3.631, 14.246], [5.349, 4.508, 5.573], [6.988, 3.467, 7.406], [8.634, 2.252, 10.693], [5.591, 2.12, 14.833], [10.188, 5.199, 8.811], [9.614, 4.097, 7.773], [2.492, 0.754, 13.268], [8.946, 6.193, 9.096], [3.477, 3.138, 6.737], [2.225, 4.74, 11.93], [4.702, 2.614, 8.819], [3.881, 4.816, 12.248], [8.003, 8.008, 12.645], [3.859, 2.896, 10.163], [4.295, 1.884, 7.434], [7.98, 5.011, 12.635], [2.595, 9.152, 6.389], [4.532, 5.652, 7.749], [8.241, 4.316, 5.44], [0.747, 9.041, 8.307], [1.029, 2.448, 11.554], [2.141, 6.759, 15.65], [7.706, 7.779, 11.078], [7.808, 6.53, 13.374], [8.18, 1.117, 6.402], [0.695, 7.567, 6.03], [9.844, 1.242, 8.412], [0.072, 10.287, 6.208], [0.232, 5.026, 5.56], [2.06, 0.115, 10.256], [2.716, 5.594, 5.973], [6.854, 4.629, 6.255], [5.634, 1.477, 6.622], [7.288, 1.22, 8.813], [4.626, 4.106, 10.938], [9.772, 1.103, 6.76], [10.204, 9.47, 11.433], [5.046, 8.304, 7.201], [3.22, 8.6, 8.931], [7.503, 5.219, 11.023], [7.646, 6.553, 10.036], [6.85, 6.189, 6.765], [1.766, 9.168, 9.578], [0.929, 5.877, 7.988], [10.278, 2.436, 5.962], [1.888, 0.987, 11.702], [7.044, 1.832, 7.317], [5.63, 7.916, 15.124], [3.014, 3.089, 20.547], [5.47, 1.418, 16.838], [1.765, 6.581, 22.133], [5.869, 4.835, 22.557], [4.664, 10.099, 13.985], [2.764, 10.251, 18.37], [0.619, 4.832, 22.56], [1.766, 3.083, 22.133], [6.572, 3.107, 17.001], [8.264, 3.082, 20.548], [4.206, 1.335, 18.732], [1.688, 0.333, 16.327], [9.677, 8.331, 21.029], [7.016, 3.084, 22.134], [6.421, 10.128, 15.966], [2.714, 3.186, 18.402], [0.621, 8.332, 22.554], [4.428, 8.335, 21.029], [5.543, 10.085, 20.744], [6.954, 1.078, 18.236], [5.42, 4.71, 17.342], [1.877, 5.422, 14.832], [0.621, 1.334, 22.556], [8.263, 6.586, 20.547], [9.424, 1.389, 18.935], [3.509, 6.736, 16.664], [5.35, 8.37, 17.128], [3.062, 4.837, 22.505], [7.952, 6.585, 18.423], [0.291, 6.58, 20.744], [5.625, 4.91, 15.257], [4.156, 8.293, 18.824], [1.326, 3.216, 16.787], [8.323, 10.044, 18.433], [9.339, 8.219, 18.901], [0.294, 3.084, 20.743], [3.012, 10.083, 20.546], [1.574, 4.96, 18.594], [9.678, 4.831, 21.03], [4.086, 4.858, 18.87], [9.428, 4.824, 18.916], [0.172, 1.45, 17.22], [4.003, 3.129, 16.84], [8.313, 1.337, 22.505], [1.764, 10.082, 22.13], [2.787, 10.053, 14.835], [1.639, 8.608, 18.506], [4.018, 10.032, 16.706], [9.678, 1.334, 21.03], [5.87, 1.333, 22.559], [7.014, 6.584, 22.132], [7.992, 3.003, 18.447], [3.063, 8.334, 22.504], [2.518, 6.815, 18.52], [3.062, 1.335, 22.498], [6.914, 4.765, 18.781], [8.31, 4.835, 22.502], [4.428, 4.835, 21.03], [8.878, 6.079, 16.731], [8.313, 8.334, 22.505], [8.262, 10.085, 20.548], [10.495, 4.854, 17.225], [5.542, 3.084, 20.745], [3.013, 6.584, 20.547], [5.871, 8.336, 22.556], [6.931, 8.586, 18.292], [0.289, 10.082, 20.744], [9.607, 10.238, 16.948], [4.43, 1.334, 21.028], [7.016, 10.084, 22.134], [5.542, 6.586, 20.742], [7.185, 3.34, 10.286], [0.074, 8.451, 17.421], [6.869, 3.95, 13.22], [4.335, 1.39, 13.049], [1.586, 1.402, 18.691], [4.826, 6.462, 14.346], [9.348, 3.064, 16.933], [7.248, 6.289, 15.4], [0.714, 5.226, 13.282], [6.228, 6.544, 17.213], [2.697, 3.744, 15.326], [9.666, 2.69, 12.11]]}, "structure_after_r2SCAN": {"cell_angstrom": [10.5, 10.5, 28.0], "elements": "Si O Si O Si O Si Si O O O Si O Si O O O Si O O O O Si O Si O O O O Si O O O O O O Si Si Si Si Si O O O O O Si O O O O O O O O O Si O O O Si Si O O O Si O Si O O Si Si O O Hf Hf O O Hf O Hf O O O O Hf Hf O Hf O Hf O O Hf O O O O O Hf O Hf O O O O Hf O O O O Hf O O Hf O O Hf Hf O O Hf O Hf Hf O Hf O O O Hf O O O Hf O O O O O O Hf Hf O Li Li O Li O Li O Li Li O Li Li", "tags": "010100001111110111111101100110010010111010000111100000100001010011010010121221122121122112221112211121211111221211112211122212121221221222121222111111111111", "positions_angstrom": [[3.743, 9.258, 7.538], [2.44, 3.56, 9.544], [0.996, 9.025, 6.696], [3.522, 1.856, 11.217], [5.669, 6.847, 7.704], [3.729, 0.395, 7.752], [1.188, 6.043, 6.377], [9.689, 3.949, 6.146], [9.604, 8.596, 12.604], [1.121, 7.001, 16.66], [2.328, 8.351, 14.642], [8.757, 1.109, 9.643], [0.87, 8.512, 10.734], [1.463, 3.899, 10.776], [6.398, 7.084, 9.129], [7.211, 9.304, 13.226], [4.201, 3.873, 13.364], [6.097, 9.6, 14.364], [0.164, 4.651, 10.233], [9.162, 10.185, 10.391], [4.431, 6.392, 12.46], [9.52, 4.622, 12.816], [3.985, 4.706, 6.498], [0.515, 0.234, 12.166], [5.676, 3.802, 14.126], [5.349, 4.508, 5.573], [6.988, 3.467, 7.406], [8.642, 2.308, 10.672], [5.626, 2.291, 14.695], [10.188, 5.199, 8.811], [9.614, 4.097, 7.773], [2.53, 0.943, 13.22], [8.946, 6.193, 9.096], [3.477, 3.138, 6.737], [2.252, 4.848, 11.849], [4.702, 2.614, 8.819], [3.907, 4.976, 12.128], [8.07, 8.108, 12.56], [3.856, 2.986, 10.116], [4.295, 1.884, 7.434], [8.038, 5.117, 12.584], [2.595, 9.152, 6.389], [4.532, 5.652, 7.749], [8.241, 4.316, 5.44], [0.747, 9.041, 8.307], [1.049, 2.524, 11.515], [2.259, 6.955, 15.46], [7.796, 7.858, 10.999], [7.826, 6.641, 13.298], [8.18, 1.117, 6.402], [0.695, 7.567, 6.03], [9.844, 1.242, 8.412], [0.072, 10.287, 6.208], [0.232, 5.026, 5.56], [2.078, 0.174, 10.214], [2.716, 5.594, 5.973], [6.854, 4.629, 6.255], [5.634, 1.477, 6.622], [7.288, 1.22, 8.813], [4.64, 4.205, 10.85], [9.772, 1.103, 6.76], [10.264, 9.532, 11.431], [5.046, 8.304, 7.201], [3.22, 8.6, 8.931], [7.525, 5.288, 10.999], [7.667, 6.602, 10.008], [6.85, 6.189, 6.765], [1.785, 9.205, 9.567], [0.929, 5.877, 7.988], [10.278, 2.436, 5.962], [1.917, 1.074, 11.651], [7.044, 1.832, 7.317], [5.688, 8.138, 14.942], [3.144, 3.335, 20.328], [5.587, 1.621, 16.687], [1.896, 6.827, 21.915], [5.999, 5.082, 22.338], [4.774, 10.31, 13.794], [2.87, 10.491, 18.166], [0.749, 5.078, 22.341], [1.896, 3.33, 21.914], [6.68, 3.325, 16.815], [8.394, 3.329, 20.329], [4.33, 1.566, 18.527], [1.831, 0.512, 16.203], [9.807, 8.578, 20.81], [7.146, 3.33, 21.915], [6.552, 10.334, 15.782], [2.82, 3.428, 18.193], [0.751, 8.578, 22.335], [4.558, 8.582, 20.81], [5.673, 10.331, 20.525], [7.089, 1.308, 18.047], [5.544, 4.942, 17.162], [1.946, 5.608, 14.675], [0.751, 1.58, 22.338], [8.393, 6.833, 20.328], [9.559, 1.628, 18.714], [3.627, 6.921, 16.463], [5.484, 8.579, 16.952], [3.192, 5.083, 22.287], [8.098, 6.82, 18.205], [0.422, 6.826, 20.525], [5.728, 5.118, 15.081], [4.286, 8.504, 18.621], [1.452, 3.427, 16.568], [8.457, 10.276, 18.211], [9.48, 8.462, 18.676], [0.424, 3.33, 20.524], [3.142, 10.329, 20.327], [1.688, 5.189, 18.37], [9.808, 5.078, 20.812], [4.2, 5.11, 18.671], [9.566, 5.071, 18.689], [0.296, 1.68, 17.011], [4.119, 3.375, 16.656], [8.443, 1.583, 22.286], [1.894, 10.328, 21.912], [2.919, 10.219, 14.707], [1.77, 8.844, 18.316], [4.158, 10.248, 16.523], [9.808, 1.58, 20.811], [6.0, 1.58, 22.34], [7.144, 6.831, 21.914], [8.124, 3.246, 18.224], [3.193, 8.58, 22.285], [2.637, 7.042, 18.317], [3.192, 1.582, 22.28], [7.047, 5.002, 18.578], [8.44, 5.081, 22.283], [4.558, 5.081, 20.811], [9.003, 6.304, 16.504], [8.443, 8.58, 22.287], [8.392, 10.332, 20.329], [10.627, 5.085, 16.986], [5.672, 3.33, 20.526], [3.143, 6.83, 20.328], [6.001, 8.583, 22.337], [7.068, 8.818, 18.092], [0.42, 10.329, 20.525], [9.726, 10.482, 16.716], [4.56, 1.58, 20.809], [7.146, 10.33, 21.916], [5.672, 6.832, 20.523], [7.198, 3.405, 10.3], [0.21, 8.711, 17.189], [6.939, 4.027, 13.115], [4.39, 1.559, 12.963], [1.699, 1.645, 18.502], [4.986, 6.668, 14.111], [9.467, 3.302, 16.711], [7.389, 6.475, 15.267], [0.772, 5.429, 13.158], [6.374, 6.771, 17.008], [2.793, 3.924, 15.116], [9.693, 2.783, 12.079]]}, "run_times": ["melt and quench of 2 cells with the learned potential PET-MAD, 64 runs (156 atoms): 1,979 to 5,468 s each on 4 vCPUs (AMD EPYC, Intel Xeon).", "r²SCAN relaxation, 126 runs (156 atoms): 79 to 797 s each on 16 vCPUs (AMD EPYC, Intel Xeon).", "HSE06 single point, 4 runs (156 atoms): 360 to 636 s each on 16 vCPUs (AMD EPYC, Intel Xeon)."]}